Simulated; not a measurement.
{"formula": "Na2TeCl6", "space_group": "R-3", "property": "effective masses", "method": {"name": "r²SCAN+rVV10 without spin–orbit coupling or phonons, as the bare bands' conductivity masses, averaged over each edge's carriers at 300 K", "program": "The DFT code and BoltzTraP2 26.3.1"}, "notes": ["A carrier's mass is the harmonic mean over directions.", "The distance to the next band is the least at one k-point, among the states within 0.1 eV of the edge.", "Spin–orbit coupling on its heavy atoms can change the masses markedly.", "Coordinates of k are in the reciprocal axes of the conventional cell.", "The remaining notes are on the crystal's structure and ground state.", "The gap of a halide in r²SCAN+rVV10 is typically 25 to 35% too narrow, by our tests.", "With spin–orbit coupling a gap in r²SCAN+rVV10 is usually too narrow, so it needn't be nearer the real one than the gap without."], "caution": "Some of these results are doubtful; see the notes after them.", "values": {"electron_mass_mₑ": 4.4, "electron_masses_by_direction_mₑ": {"in the ab plane": 5.3, "along c": 3.3}, "electron_density_of_states_mass_mₑ": 9.8, "effective_density_of_conduction_states_at_300_K_per_cm3": 7.8e+20, "conduction_bottom_at": "zone-boundary point k = (0.5, 0, 0.5)", "distance_to_the_next_conduction_band_eV": 0.05, "hole_mass_mₑ": 10, "hole_masses_by_direction_mₑ": {"in the ab plane": 13, "along c": 7.3}, "hole_density_of_states_mass_mₑ": 9.4, "effective_density_of_valence_states_at_300_K_per_cm3": 7.3e+20, "valence_top_at": "zone-boundary point k = (0, 0, 1.5)", "distance_to_the_next_valence_band_eV": 0.89}, "structure": {"cell": {"a": 6.859, "c": 17.353}, "sites": [["Na", "6c", 0, 0, 0.3251], ["Te", "3a", 0, 0, 0], ["Cl", "18f", 0.0156, 0.3158, 0.0833]], "relaxed_in": "r²SCAN+rVV10", "starting_structure": "a calculated one, made by putting other elements into a structure from the Materials Project or the Crystallography Open Database and relaxing it with the learned potential PET-OMat"}, "ground_state": {"method": "r²SCAN+rVV10", "program": "dft", "energy_above_hull_meV_per_atom": 7, "magnetic_order": "none"}, "notes_on_the_results": {"notes": ["With spin–orbit coupling the conduction bottom is at Γ, so the electrons' masses may differ from these."], "on_the_method": {"known_error": "We have no test on bands as narrow as its electrons' and holes', whose masses depend strongly on the functional, and whose real carriers often hop as small polarons."}}, "run_times": {"this_property": ["r²SCAN+rVV10 single point with band energies (9 atoms, 50 k-points, bands at 40 k-points): 9 s on 4 vCPUs (Intel Xeon).", "r²SCAN+rVV10 single point with band energies, 4 runs (9 atoms, 50 k-points): from 10 s (bands at 283 k-points) to 12 s (bands at 320 k-points) on 16 vCPUs (AMD EPYC), summing to 45 s.", "BoltzTraP2, band interpolation and Boltzmann transport (9 atoms, 4 bands, 557 irreducible k-points): 6 s on 4 vCPUs (Intel Xeon).", "Together these used 13 vCPU-minutes."]}}